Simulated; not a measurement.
{"formula": "La6Ni2Ru", "space_group": "P2_1/c", "property": "plasma frequency and Fermi velocity", "method": {"name": "r²SCAN", "program": "The DFT code and BoltzTraP2 26.3.1", "known_error": "In our tests on 28 metals, its plasma frequencies missed the measured ones by 13% in the median and were mostly too high, most of all in the magnets Fe and FeSn, at 1.7 and 2.6 times the measured."}, "notes": ["BoltzTraP2 interpolated the bands from 6072 irreducible k-points. The sums over the Fermi surface are at 300 K, without spin–orbit coupling. The plasma frequency is Drude's, unscreened. All electrons are taken to have one mean free path λ, which isn't calculated. Correlations that make electrons heavier are left out."], "structure": {"cell": {"a": 6.842, "b": 7.335, "c": 12.278, "beta": 119.82}, "sites": [["La", "4e", 0.0822, 0.0688, 0.2458], ["La", "4e", 0.2647, 0.6819, 0.0863], ["La", "4e", 0.3967, 0.1817, 0.0715], ["Ni", "4e", 0.3294, 0.1055, 0.7827], ["Ru", "2a", 0, 0, 0]], "relaxed_in": "r²SCAN", "starting_structure": "a calculated one from the Alexandria database"}, "values": {"plasma_frequency_eV": 1.81, "rms_fermi_velocity_1e5_m_per_s": 1.96, "resistivity_times_mean_free_path_1e-16_ohm_m2": 32.1, "lowest_plasma_frequency_eV": 1.77, "highest_plasma_frequency_eV": 1.86, "resistivity_times_mean_free_path_along_best_axis_1e-16_ohm_m2": 29.7, "resistivity_times_mean_free_path_along_worst_axis_1e-16_ohm_m2": 33.6}, "ground_state": {"method": "r²SCAN", "program": "dft", "energy_above_hull_meV_per_atom": 51, "magnetic_order": "none"}, "notes_on_the_results": {"notes": ["The plasma frequency is 1.86 eV at 5° from c, 1.80 along b and 1.77 at 5° from the normal to the bc plane, with a root mean square of 1.81. On their own k-mesh, these sums have 0.98 states per eV and atom at the Fermi level.", "The resistivity times λ is 29.7 × 10⁻¹⁶ Ω m² at 12° from c, 33.1 along b and 33.6 at 12° from the normal to the bc plane, with a harmonic mean of 32.1."]}, "run_times": {"this_property": ["r²SCAN single point with band energies, 21 runs (18 atoms, 90 k-points): from 33 s (bands at 45 k-points) to 4.0 min (bands at 759 k-points) on 16 vCPUs, summing to 34 min.", "BoltzTraP2, band interpolation and Boltzmann transport, 5 runs (18 atoms, 12 bands): from 2 s (45 irreducible k-points) to 37 s (2,219 irreducible k-points) on 4 vCPUs (AMD EPYC), summing to 52 s.", "BoltzTraP2, band interpolation and Boltzmann transport (18 atoms, 12 bands, 6,072 irreducible k-points): 96 s on 32 vCPUs (AMD EPYC).", "Together these used 10 vCPU-hours."]}}